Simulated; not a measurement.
{"material": "amorphous Si₈₀Al₂₀ oxynitride with 73% N", "family": "silicate glasses and oxynitrides", "design": {"base": "Si", "second": "Al", "second_percent": 20, "third": null, "third_percent": 0, "fourth": null, "fourth_percent": 0, "nitrogen": 73}, "nominal_atomic_percent": {"Al": 8.36, "N": 42.48, "O": 15.71, "Si": 33.45}, "method": "One cell of this glass, which learned potentials quenched from the melt and DFT then relaxed. One cell's values scatter about the glass's. Springs kept the hot anions from pairing. So fast a quench leaves more disorder than a real glass has, and the composition may really crystallise or unmix. VASP then calculated the cells in r²SCAN+rVV10 at one k-point, without spin. A cell counts as relaxed if no force is over 0.15 eV/Å. A learned potential proposes how the ions follow a strain or a field, and directions in which it slides are pinned. That can leave one cell's modulus a fifth too high. The moduli are Voigt's averages, an upper bound. Neighbours are counted within 1.32 times the cation's usual distance to its three nearest anions, and their means are over the cations. The mean bond length averages each kind of bond's median. The formation energy is from the elements' crystals and molecules, whose runs had their own cutoff and k-meshes, with no correction. The electrons' responses are plain r²SCAN's. The spectrum is of independent electrons on a finer mesh, with the empty bands raised by HSE06's shift. Tauc's line is fitted where α is 30,000 to 200,000 per cm, and no gap is given where it ends well below the cells' lowest transitions. The index is at 633 nm, from ε∞ in a finite field, with that spectrum's dispersion.", "check_against_measurements": {"summary": "Against measurements on dense films and bulk glasses of oxides and oxynitrides, this method's mean error, and its root-mean-square error in a change, were: density 1% low and 5% (45 cases); Young's modulus 18% low and 21% (29 cases); index 1% high and 3% (34 cases); dielectric constant κ 3% low and 37% (76 cases); Tauc gap 13% low and 23% (31 cases, and 1 with no value). Over amorphous materials of all sorts, they were 1% high and 2% for 50 bond lengths, and 1% high and 13% for 53 coordination numbers. No formation energy or thermal conductivity was compared.", "properties": {"density": {"bar": "met", "least_change_taken_as_resolved": "12%"}, "Young's modulus": {"bar": "missed, with an error in a change of 21% (23% among films), against a bar of 11% and 64% for predicting no change", "least_change_taken_as_resolved": "26%"}, "refractive index": {"bar": "missed, with an error in a change of 4.1% among films, against a bar of 3.5% and 19% for predicting no change", "least_change_taken_as_resolved": "7%"}, "dielectric constant κ": {"bar": "missed, with an error in a change of 37% (45% among films), against a bar of 15% and 90% for predicting no change", "least_change_taken_as_resolved": "45%"}, "Tauc gap": {"bar": "missed, with an error in a change of 23%, against a bar of 9% and 39% for predicting no change", "least_change_taken_as_resolved": "26%"}, "mean bond length": {"bar": "missed, with an error in a change of 2.7% among films, against a bar of 2% and 22% for predicting no change", "least_change_taken_as_resolved": "4%"}, "mean coordination number": {"bar": "missed, with an error in a change of 13% (15% among films), against a bar of 10% and 69% for predicting no change", "least_change_taken_as_resolved": "17%"}}}, "atoms_in_the_cell": {"Al": 9, "N": 43, "O": 17, "Si": 34}, "density_g_per_cm3": 2.928, "youngs_modulus_gpa": 214.783, "mean_coordination": 4.093, "mean_bond_length_angstrom": 1.745, "formation_energy_ev_per_atom": -1.613, "bulk_modulus_gpa": 145.749, "shear_modulus_gpa": 85.613, "failures": [], "structure_from_the_learned_potential": {"cubic_cell_side_angstrom": 10.562, "positions_angstrom": {"Al": [[10.05, 6.769, 5.564], [4.546, 4.709, 2.045], [2.319, 6.882, 0.218], [5.031, 2.431, 10.072], [2.444, 5.674, 5.608], [10.312, 6.259, 2.836], [4.564, 9.745, 9.428], [1.667, 4.689, 1.557], [7.69, 6.248, 7.987]], "N": [[1.535, 6.485, 2.001], [7.719, 9.628, 4.329], [0.054, 2.804, 4.153], [8.381, 2.715, 2.301], [6.399, 1.587, 3.778], [6.675, 6.083, 0.751], [8.748, 1.311, 5.402], [7.07, 4.765, 8.845], [1.719, 9.847, 7.69], [4.675, 1.659, 1.266], [0.772, 9.934, 0.756], [2.933, 9.515, 10.342], [5.448, 8.261, 5.076], [7.004, 2.8, 10.413], [9.12, 6.827, 8.968], [2.645, 0.608, 2.622], [0.846, 7.634, 9.804], [3.479, 6.253, 4.134], [5.644, 8.71, 0.006], [10.128, 0.052, 3.296], [0.317, 7.553, 6.958], [8.285, 5.852, 3.407], [6.965, 0.322, 1.338], [2.15, 3.89, 6.105], [5.126, 9.973, 3.14], [6.963, 8.135, 2.301], [2.698, 8.758, 2.765], [9.349, 6.902, 1.355], [7.718, 3.744, 4.985], [9.21, 0.858, 0.313], [10.18, 9.731, 8.769], [0.561, 5.521, 4.789], [2.955, 3.658, 2.298], [7.479, 2.362, 7.574], [3.863, 3.5, 8.618], [9.495, 3.383, 9.362], [3.813, 6.482, 6.642], [4.068, 6.608, 1.524], [3.437, 10.071, 5.361], [6.165, 0.222, 6.322], [4.526, 8.991, 7.766], [4.881, 4.242, 0.231], [4.178, 6.571, 9.475]], "O": [[8.421, 6.132, 6.176], [6.257, 7.105, 7.74], [9.951, 9.634, 5.803], [0.686, 5.208, 8.177], [5.315, 0.914, 8.993], [10.543, 4.502, 2.052], [0.41, 2.029, 1.695], [6.01, 5.723, 5.058], [9.952, 3.508, 6.619], [2.271, 5.06, 10.428], [3.241, 1.501, 7.025], [7.621, 10.534, 8.716], [5.962, 4.056, 2.835], [1.322, 2.667, 8.307], [1.099, 0.921, 5.589], [8.427, 8.935, 0.036], [9.953, 7.812, 4.068]], "Si": [[7.897, 1.738, 0.932], [9.563, 7.541, 10.424], [9.407, 9.338, 4.25], [8.423, 2.77, 6.182], [0.628, 3.904, 5.322], [2.348, 0.278, 6.463], [3.269, 2.07, 2.083], [5.224, 7.083, 0.349], [8.903, 10.29, 9.637], [6.947, 9.21, 0.945], [1.277, 9.494, 9.532], [5.704, 0.804, 2.371], [3.75, 4.821, 9.642], [7.921, 3.301, 8.964], [2.34, 9.816, 1.423], [4.736, 6.704, 5.217], [0.162, 6.725, 8.409], [3.481, 9.993, 3.664], [4.909, 9.527, 6.198], [6.591, 0.888, 7.842], [7.789, 6.641, 1.997], [7.575, 5.444, 4.866], [2.717, 2.971, 7.47], [10.384, 0.496, 1.555], [2.946, 7.07, 2.763], [10.35, 1.174, 4.648], [7.104, 3.117, 3.475], [0.179, 9.241, 7.194], [6.321, 8.851, 3.716], [7.236, 0.574, 4.968], [4.659, 7.259, 7.895], [0.079, 3.68, 8.29], [6.524, 4.628, 10.427], [10.041, 3.059, 2.565]]}}, "structure_relaxed_by_dft": {"cubic_cell_side_angstrom": 10.552, "positions_angstrom": {"Al": [[10.056, 6.766, 5.557], [4.537, 4.704, 2.043], [2.34, 6.854, 0.217], [5.022, 2.431, 10.066], [2.455, 5.654, 5.583], [10.315, 6.263, 2.836], [4.555, 9.741, 9.419], [1.652, 4.678, 1.549], [7.685, 6.248, 7.975]], "N": [[1.535, 6.475, 1.995], [7.711, 9.61, 4.33], [0.04, 2.806, 4.146], [8.366, 2.713, 2.295], [6.389, 1.588, 3.775], [6.685, 6.08, 0.743], [8.733, 1.312, 5.401], [7.069, 4.763, 8.833], [1.702, 9.86, 7.691], [4.669, 1.672, 1.274], [0.759, 9.911, 0.768], [2.928, 9.538, 10.334], [5.435, 8.252, 5.075], [6.994, 2.793, 10.399], [9.114, 6.822, 8.962], [2.641, 0.604, 2.619], [0.859, 7.619, 9.798], [3.489, 6.234, 4.119], [5.636, 8.7, 10.545], [10.113, 0.058, 3.296], [0.328, 7.553, 6.955], [8.297, 5.864, 3.409], [6.95, 0.32, 1.334], [2.154, 3.878, 6.089], [5.119, 9.966, 3.144], [6.942, 8.125, 2.299], [2.706, 8.742, 2.764], [9.354, 6.919, 1.363], [7.72, 3.746, 4.976], [9.201, 0.855, 0.305], [10.164, 9.703, 8.779], [0.58, 5.521, 4.779], [2.945, 3.664, 2.301], [7.471, 2.359, 7.57], [3.871, 3.492, 8.601], [9.49, 3.377, 9.363], [3.806, 6.461, 6.634], [4.064, 6.588, 1.512], [3.423, 10.056, 5.358], [6.149, 0.222, 6.317], [4.504, 8.976, 7.76], [4.88, 4.24, 0.227], [4.159, 6.567, 9.467]], "O": [[8.431, 6.12, 6.177], [6.246, 7.099, 7.732], [9.936, 9.637, 5.807], [0.686, 5.203, 8.171], [5.307, 0.916, 8.99], [10.523, 4.503, 2.049], [0.407, 2.024, 1.689], [6.016, 5.723, 5.054], [9.947, 3.501, 6.617], [2.271, 5.032, 10.417], [3.251, 1.493, 7.014], [7.6, 10.514, 8.706], [5.961, 4.07, 2.826], [1.331, 2.66, 8.295], [1.096, 0.935, 5.582], [8.406, 8.925, 0.041], [9.969, 7.814, 4.066]], "Si": [[7.89, 1.734, 0.924], [9.565, 7.534, 10.414], [9.398, 9.332, 4.251], [8.412, 2.77, 6.177], [0.631, 3.899, 5.31], [2.341, 0.277, 6.456], [3.26, 2.074, 2.09], [5.223, 7.079, 0.349], [8.884, 10.278, 9.627], [6.928, 9.204, 0.945], [1.272, 9.485, 9.541], [5.693, 0.802, 2.375], [3.753, 4.81, 9.624], [7.918, 3.301, 8.957], [2.332, 9.806, 1.428], [4.735, 6.693, 5.212], [0.165, 6.723, 8.401], [3.473, 9.982, 3.662], [4.894, 9.516, 6.194], [6.58, 0.892, 7.832], [7.792, 6.644, 1.992], [7.579, 5.443, 4.86], [2.727, 2.964, 7.452], [10.365, 0.489, 1.556], [2.946, 7.056, 2.755], [10.331, 1.178, 4.65], [7.093, 3.118, 3.473], [0.175, 9.238, 7.196], [6.31, 8.841, 3.716], [7.223, 0.571, 4.963], [4.646, 7.251, 7.885], [0.086, 3.672, 8.292], [6.521, 4.623, 10.415], [10.024, 3.057, 2.556]]}}, "run_times": ["melt and quench on the learned potential PET-MAD-S 1.6 (with VASP's single points, to correct its pressure), 6 runs (98 to 103 atoms): 2,912 to 7,183 s each on 4 vCPUs (AMD EPYC, Intel Xeon).", "r²SCAN+rVV10 relaxation in VASP, 6 runs (98 to 103 atoms): 190 to 363 s each on 16 vCPUs (AMD EPYC, Intel Xeon).", "r²SCAN response to a field in VASP, 4 runs (98 to 103 atoms): 586 to 820 s each on 16 vCPUs (AMD EPYC, Intel Xeon).", "r²SCAN+rVV10 force constants in VASP, 4 runs (98 to 103 atoms): 353 to 515 s each on 16 vCPUs (AMD EPYC, Intel Xeon).", "r²SCAN+rVV10 elastic constants in VASP, 6 runs (98 to 103 atoms): 376 to 889 s each on 16 vCPUs (AMD EPYC).", "HSE06 levels in VASP, 4 runs (98 to 103 atoms): 113 to 161 s each on 16 vCPUs (AMD EPYC).", "r²SCAN optical spectrum in VASP, 4 runs (98 to 103 atoms): 406 to 775 s each on 16 vCPUs (AMD EPYC, Intel Xeon)."]}